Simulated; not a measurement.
{"formula": "Hf2N2S", "space_group": "P-3m1", "property": "spin–orbit splittings at the band edges", "method": {"name": "r²SCAN with spin–orbit coupling", "program": "dft", "known_error": "In our tests on 11 semiconductors with no atom heavier than tellurium, r²SCAN's split-off energies were typically 5% under the measured ones (in Carrier and Wei, arXiv:cond-mat/0403409), while its gaps are usually too narrow, and its spin splittings have had only one test against measurement (Sakano et al., arXiv:1205.3005)."}, "notes": ["The bands, and so the gap, were made self-consistent with spin–orbit coupling, with no atom moved.", "The crystal has an inversion, which with time reversal keeps every level twofold, so no band's spins are split.", "The remaining notes are on the crystal's structure and ground state.", "A real form can lie above another if it is made at high pressure or temperature. DFT can also misrank two forms, as r²SCAN puts rutile above anatase, and hcp Co above bcc.", "The gap in r²SCAN is typically 20 to 30% too narrow, by our tests."], "caution": "The crystal's structure or ground state is in some doubt; see the notes after the results.", "values": {"r²SCAN_gap_without_the_coupling_eV": 1.2, "r²SCAN_gap_with_the_coupling_eV": 1.2, "valence_top_at": "Γ", "conduction_bottom_at": "K", "valence_spin_splitting_meV": 0, "valence_spin_splitting_coefficient_α_eV_Å": 0, "conduction_spin_splitting_meV": 0, "conduction_spin_splitting_coefficient_α_eV_Å": 0}, "structure": {"cell": {"a": 3.579, "c": 6.418}, "sites": [["Hf", "2d", "1/3", "2/3", 0.2966], ["N", "2d", "1/3", "2/3", 0.6342], ["S", "1a", 0, 0, 0]], "relaxed_in": "r²SCAN", "starting_structure": "a calculated one from the Materials Project"}, "ground_state": {"method": "r²SCAN", "program": "dft", "energy_above_hull_meV_per_atom": 15, "magnetic_order": "none"}, "notes_on_the_results": {"notes": ["Without the coupling, neither edge is a threefold level that lies clear of the other bands, so no split-off energy is given.", "The remaining notes are on the crystal's structure and ground state.", "The crystal lies 15 meV per atom above another structure of this formula, one built by analogy with a form of Zr₂N₂S, in space group P6_3/mmc."]}, "run_times": {"this_property": ["r²SCAN+SOC single point with band energies (5 atoms, 196 k-points, with a search for the band edges): 42 s on 16 vCPUs (Intel Xeon)."]}}